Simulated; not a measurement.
{"conductor": "CuAl2 (θ phase)", "boundary": "(112)[1-10] symmetric tilt boundary", "disorientation_deg": 59, "guest": "Ni in place of Cu", "series": ["The resistance that guests add to the (112)[1-10] symmetric tilt boundary of CuAl2 (θ phase)", "The resistance that Ni adds to conductors' grain boundaries"], "method": "Landauer transmission at zero bias between two semi-infinite perfect crystals, from plane-wave PAW DFT in our DFT code, in r²SCAN, PBEsol and LAK (the meta-GGA of Lebeda, Aschebrock and Kümmel), all on one structure. The junction's potential comes from a slab of 275 atoms, with about 15 Å or more of each crystal, k-points that span 38 Å or more, a Gaussian smearing of 0.1 eV and no search for lower electronic states. Each crystal's potential comes from a bulk run of its own. The plane waves fade out smoothly around 480 eV in r²SCAN, 360 eV in PBEsol and 570 eV in LAK. The conductance per area, G, is averaged over the electrons' energies at 300 K, with the atoms at rest, and is summed over 566 inequivalent k-points in r²SCAN, which the program refined. With G₁ and G₂ the perfect crystals' ballistic conductances, the specific resistance is 1/G − (1/G₁ + 1/G₂)/2, a formula that takes the arriving electrons' directions to be randomised. 1 fΩ m² is 10⁻¹⁵ Ω m². Those sizes and methods are of the cell with 1.21 guests per nm². The clean boundary has the same cutoffs, in its own repeat.", "structure_found_by": "The clean boundary is flat, ordered and at 0 K. 14,672 trials on interatomic potentials, ranked by the learned potential PET-MAD, proposed its forms, at the crystal's own composition. r²SCAN relaxed the best in a periodic bicrystal, whose boundaries are about 12 Å apart, and this is the lowest that ended soundly, or the simplest that ties with it. It was then set between two perfect crystals at r²SCAN's lattice, which were held at the offset of that bicrystal's grains, and r²SCAN relaxed the 18 Å between them again, in a slab with about 7 Å or more of each. At 1.21 guests per nm², a learned potential proposed the guest's sites, r²SCAN relaxed 8 of them, and the lowest sound one was taken. Every cell was relaxed as a bicrystal with guests at one of its two boundaries, whose grains could part and slide, and then between perfect crystals as the clean one was. The guests are an ordered array, and not a random one. The dilute guest had no moment over 0.1 μB, so no cell has spin.", "tests": "On 15 ordered grain boundaries in 11 conductors, 25 Å of each crystal in the slab changed the resistance by at most 0.5%. Relaxing a region about 10 Å thicker around each of those boundaries changed its resistance by at most 2%. As a second code, SIESTA with TBtrans repeated 200 of our smaller ordered boundaries in PBEsol, on the same structures and by the same formula. Of those, 95 had a guest, and 183 were drawn at random. It gave no result on 2 more. Our DFT code's whole resistance differed from SIESTA's by a median 1.3%, and by at most 20%. In seven null tests, in which the guest was the host's own atom in a shaken supercell, the resistance came within 1.5% of the clean boundary's, and our margin for a real change is twice that. Without the refined run, what the guests add in the main method moved by a median 0.2% of the clean boundary's resistance, and by at most 3%, in 51 cells of 19 cases. A null test at copper's coherent twin was then 3.6% off, so without that run the margin is 7% at a boundary that reflects under a tenth.", "lab_check": "We found no usable measurement of what a known amount of an impurity adds to a boundary's resistance. On elemental metals' clean boundaries this method missed its lab check, as in earlier studies, since real polycrystals resisted up to several times as much.", "doubts": ["Some of these results are doubtful; see the notes after them."], "the_dilute_site": {"about": "In r²SCAN, PBEsol and RPBE, on r²SCAN's structures, scaled to each method's lattice, at a fixed length and at 0 K. A negative energy favours the boundary over the guest's lowest such site in the bulk. In 20 tests, twice the area moved such an energy by about 0.04 eV on average (3 to 6% of the mean size), and by 0.2 eV at most. The lab check above isn't of these energies.", "sort": "in place of Cu", "distance_from_the_boundary's_plane_A": 1.56, "segregation_energy_eV": {"r²SCAN": -0.29, "PBEsol": -0.28, "RPBE": -0.27}}, "by_coverage": [{"guests_per_nm2": 1.21, "guests'_spacing_along_their_rows_and_between_those_A": [9.8, 8.5], "doubts": ["Some of these results are doubtful; see the notes after them."], "results": {"r²SCAN": {"specific_resistance_fOhm_m2": 0.604, "conductance_per_fOhm_m2": 0.6211, "perfect_crystal's_ballistic_conductance_per_fOhm_m2": 0.994, "percent_of_channels_reflected": 37.5, "program's_estimate_of_the_k_sum's_error_in_the_conductance_percent": 0.8}, "PBEsol": {"specific_resistance_fOhm_m2": 0.53, "conductance_per_fOhm_m2": 0.6654, "perfect_crystal's_ballistic_conductance_per_fOhm_m2": 1.03, "percent_of_channels_reflected": 35.3, "program's_estimate_of_the_k_sum's_error_in_the_conductance_percent": 0.8}, "LAK": {"specific_resistance_fOhm_m2": 0.631, "conductance_per_fOhm_m2": 0.6032, "perfect_crystal's_ballistic_conductance_per_fOhm_m2": 0.974, "percent_of_channels_reflected": 38.0, "program's_estimate_of_the_k_sum's_error_in_the_conductance_percent": 0.8}}, "clean_boundary's_specific_resistance_fOhm_m2": {"r²SCAN": 0.588, "PBEsol": 0.516, "LAK": 0.612}, "added_resistance_fOhm_m2": {"r²SCAN": 0.016, "PBEsol": 0.014, "LAK": 0.018}, "added_as_percent_of_the_clean": {"r²SCAN": 3, "PBEsol": 3, "LAK": 3}, "agreement": "The change is within our margin of 3% in every method.", "in_r²SCAN": {"guest's_neighbours_within_1.25_times_its_shortest_bonds_A": {"Al": [2.4, 2.42, 2.43, 2.48, 2.48, 2.56, 2.61, 2.62, 2.72], "Cu": [2.54]}, "widening_over_the_clean_boundary_A": -0.02, "grains'_slide_from_the_start_A": 0.02, "largest_change_in_a_distance_under_3.5_A_from_the_start_A": 0.02, "guest's_Bader_charge_e": "left out, as the program doubted its basins"}, "notes_on_the_results": {"doubts": ["In r²SCAN and PBEsol and LAK this cell or the clean one lacks the second, refined self-consistent run, so their difference is less sure."]}}], "the_boundary": {"about": "In r²SCAN, for the clean boundary in the periodic bicrystal. A bond joins unlike atoms within 3.2 Å. An atom is disturbed if its neighbours lie, as a root mean square, over a tenth of the shortest bond from their places in either grain. So small an energy is sensitive to the k-points. ", "lattice_constants_A": [6.001, 6.001, 4.8], "energy_J_m2": 0.232, "excess_volume_A3_per_A2": 0.06, "repeat's_area_A2": 82.8, "the_boundary's_plane_is": "no mirror or glide plane", "disturbed_atoms_per_nm2": 41.1, "net_bonds_missing_per_nm2": -7.3, "shortest_distances_A": {"bicrystal": {"Al–Al": 2.61, "Al–Cu": 2.39, "Cu–Cu": 2.39}, "bulk": {"Al–Al": 2.7, "Al–Cu": 2.56, "Cu–Cu": 2.4}}}, "structure_at_1.21_guests_per_nm2": {"guest's_place_among_the_atoms_between_counted_from_0": 58, "repeat_in_the_plane_A": [[8.4873, 4.8752, 0.0], [0.0, 9.7504, 0.0]], "lower_crystal": {"fills_the_heights_below_A": 3.462, "vectors_A": [[0.0, 4.8752, 0.0], [-8.4873, 0.0, 0.0], [4.2436, -1.1814, 2.089]], "atoms_A": [["Cu", 3.23, 4.837, 5.884], ["Cu", 3.23, 3.656, 7.973], ["Al", 1.108, 8.451, 6.549], ["Al", 5.352, 4.917, 7.307], ["Al", 4.0, 7.274, 5.884], ["Al", 2.46, 6.093, 7.973]]}, "atoms_between_A": [["Cu", 3.23, 10.896, 3.79], ["Al", 2.465, 3.583, 3.79], ["Cu", 3.232, 6.018, 3.796], ["Al", 2.463, 8.456, 3.788], ["Cu", 7.474, 10.901, 3.779], ["Al", 8.246, 13.339, 3.775], ["Cu", 7.478, 6.027, 3.776], ["Al", 8.247, 8.466, 3.774], ["Al", 5.353, 4.765, 4.45], ["Al", 5.35, 9.641, 4.449], ["Al", 1.112, 6.111, 5.208], ["Al", 1.113, 1.24, 5.213], ["Cu", 7.469, 9.736, 5.857], ["Al", 6.704, 12.176, 5.861], ["Cu", 7.473, 4.859, 5.852], ["Al", 6.708, 7.295, 5.858], ["Cu", 3.232, 4.84, 5.896], ["Al", 3.995, 7.278, 5.888], ["Cu", 3.234, 9.72, 5.883], ["Al", 3.994, 2.404, 5.889], ["Al", 1.107, 8.461, 6.499], ["Al", 1.107, 3.593, 6.512], ["Al", 5.353, 4.943, 7.285], ["Al", 5.348, 9.816, 7.298], ["Al", 8.271, 6.159, 7.916], ["Al", 8.291, 11.046, 7.909], ["Cu", 7.483, 8.548, 7.936], ["Cu", 7.481, 13.423, 7.942], ["Al", 2.444, 10.982, 7.963], ["Cu", 3.224, 8.515, 7.976], ["Al", 2.461, 6.096, 7.992], ["Cu", 3.226, 3.655, 7.997], ["Al", 5.348, 7.273, 8.61], ["Al", 5.352, 12.162, 8.615], ["Al", 1.107, 8.727, 9.302], ["Al", 1.086, 3.716, 9.338], ["Al", 6.786, 9.917, 9.845], ["Al", 6.724, 4.998, 9.849], ["Al", 3.951, 9.733, 9.997], ["Cu", 3.195, 2.387, 10.11], ["Cu", 3.204, 7.301, 10.124], ["Al", 3.85, 4.812, 10.128], ["Cu", 7.41, 7.399, 10.148], ["Cu", 7.415, 12.318, 10.207], ["Al", 1.042, 6.177, 10.776], ["Al", 1.134, 1.469, 11.146], ["Al", 5.241, 11.64, 11.371], ["Al", 5.351, 6.671, 11.388], ["Al", 0.231, 8.801, 11.83], ["Al", -0.012, 3.898, 11.887], ["Cu", 5.945, 9.146, 11.966], ["Cu", 6.299, 4.172, 12.103], ["Cu", 3.083, 6.026, 12.311], ["Al", 3.204, 8.466, 12.296], ["Al", 3.044, 3.272, 12.383], ["Al", 7.443, 11.177, 12.933], ["Al", 7.456, 6.23, 13.166], ["Cu", 1.138, 7.41, 13.603], ["Ni", 1.006, 2.586, 13.618], ["Cu", 5.23, 7.472, 13.692], ["Cu", 5.24, 12.346, 13.706], ["Al", 1.789, 10.044, 13.844], ["Al", 4.644, 5.028, 13.879], ["Al", 1.611, 4.975, 13.892], ["Al", 4.546, 10.009, 13.912], ["Al", 7.374, 8.738, 14.456], ["Al", 7.391, 13.535, 14.476], ["Al", 3.084, 2.533, 15.106], ["Al", 3.151, 7.358, 15.139], ["Cu", 1.032, 8.63, 15.801], ["Al", 0.235, 1.356, 15.805], ["Al", 0.238, 6.241, 15.856], ["Cu", 0.984, 3.743, 15.88], ["Cu", 5.259, 8.643, 15.862], ["Al", 6.062, 11.117, 15.883], ["Al", 6.036, 6.237, 15.883], ["Cu", 5.238, 3.75, 15.889], ["Al", 3.13, 9.938, 16.508], ["Al", 3.124, 5.057, 16.528], ["Al", 7.385, 13.434, 17.288], ["Al", 7.361, 8.56, 17.313], ["Cu", 1.001, 9.822, 17.914], ["Al", 1.773, 7.385, 17.929], ["Cu", 1.001, 4.949, 17.947], ["Al", 1.766, 2.502, 17.943], ["Al", 4.476, 7.386, 17.939], ["Al", 4.468, 12.256, 17.945], ["Cu", 5.248, 4.947, 17.954], ["Cu", 5.245, 9.83, 17.947], ["Al", 7.369, 6.199, 18.609], ["Al", 7.368, 11.088, 18.613], ["Al", 3.117, 9.743, 19.352], ["Al", 3.12, 4.864, 19.364], ["Cu", 5.243, 10.993, 20.033], ["Al", 6.019, 8.555, 20.037], ["Cu", 5.241, 6.119, 20.031], ["Al", 6.02, 3.679, 20.042], ["Cu", 0.997, 1.236, 20.022], ["Al", 0.231, 8.554, 20.026], ["Cu", 1.001, 6.121, 20.03], ["Al", 0.231, 3.678, 20.037], ["Al", 3.12, 7.373, 20.713], ["Al", 3.118, 2.488, 20.712]], "upper_crystal": {"fills_the_heights_above_A": 21.071, "vectors_A": [[0.0, -4.8752, 0.0], [8.4873, 0.0, 0.0], [-4.2436, 1.1814, 2.089]], "atoms_A": [["Cu", 5.243, 9.803, 17.937], ["Cu", 5.243, 10.984, 20.026], ["Al", 7.365, 6.189, 18.602], ["Al", 3.121, 9.723, 19.361], ["Al", 4.472, 7.365, 17.937], ["Al", 6.013, 8.547, 20.026]]}}, "notes_on_the_results": {"doubts": ["Its disturbed atoms lie in separate layers, or spread over more than 9 Å, so it may include a fault beside the named boundary, and its values are those of the whole.", "Few or none of the search's random starts led straight to this form, so a lower one may well exist."]}, "run_times": ["r²SCAN relaxation between two leads, in our DFT code (179 atoms): 13 s on one H200.", "r²SCAN relaxation of a bicrystal and its third vector, in our DFT code (138 atoms): 71 s on 32 vCPUs (Intel Xeon).", "r²SCAN relaxation of a bicrystal and its third vector, in our DFT code (138 atoms): 13 s on one H100.", "r²SCAN relaxation between two leads, in our DFT code (179 atoms): 102 s on 32 vCPUs (Intel Xeon).", "r²SCAN transmission in our DFT code (275 atoms): 5,884 s on 32 vCPUs (AMD EPYC).", "PBEsol transmission in our DFT code (275 atoms): 3,469 s on 32 vCPUs (AMD EPYC).", "transmission in our DFT code, with no result as it passed its time limit: 36,004 s on 32 vCPUs (Intel Xeon).", "LAK transmission in our DFT code, 2 runs (275 atoms): 427 to 502 s each on one H100.", "r²SCAN transmission in our DFT code (275 atoms): 382 s on one H100.", "PBEsol transmission in our DFT code (275 atoms): 301 s on one H100."]}